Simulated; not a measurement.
{"formula": "K3SnGe2Br9", "space_group": "P-3m1", "property": "Mössbauer parameters", "of": {"nucleus": "119Sn"}, "method": {"name": "r²SCAN+rVV10", "program": "dft", "known_error": "In our tests its isomer shifts missed 27 measured ones by 0.12 mm/s on average, and its splittings were typically a quarter off, and too large for tin(II)."}, "notes": ["The parameters are for atoms at rest. Velocities are for the γ ray of 23.87 keV. The splitting has the sign of eQVzz, for the excited level's tabulated quadrupole moment Q of −132 mb (Stone, IAEA, INDC(NDS)-0833, 2021).", "The isomer shift is against CaSnO₃ or SnO₂, from the density at the nucleus by a straight line that is fitted to the measured shifts of 27 sites. How well it ranks similar crystals hasn't been tested.", "Spin–orbit coupling is left out, which can move the gradients at and beside Sn. In our tests it moved some heavy elements' by next to nothing, and Bi's in Bi₂Se₃ by over half.", "The remaining notes are on the crystal's structure and ground state.", "The ground state's two gaps alone don't show whether spin–orbit coupling has inverted the bands.", "With spin–orbit coupling a gap in r²SCAN+rVV10 is usually too narrow, unless the bands are inverted, so it needn't be nearer the real one than the gap without."], "caution": "The crystal's structure or ground state is in some doubt; see the notes after the results.", "structure": {"cell": {"a": 7.777, "c": 9.783}, "sites": [["K", "1a", 0, 0, 0], ["K", "2d", "1/3", "2/3", 0.2798], ["Sn", "1b", 0, 0, 0.5], ["Ge", "2d", "1/3", "2/3", 0.8344], ["Br", "3e", 0.5, 0, 0], ["Br", "6i", 0.1685, 0.8315, 0.679]], "relaxed_in": "r²SCAN+rVV10", "starting_structure": "a calculated one from the Alexandria database"}, "values": {"sites": {"Sn": {"isomer_shift_mm_per_s": 3.94, "quadrupole_splitting_mm_per_s": 0.11, "Vzz_1e21_V_per_m2": -1.3, "asymmetry": 0, "Vzz_axis": "along c"}}}, "ground_state": {"method": "r²SCAN+rVV10", "program": "dft", "energy_above_hull_meV_per_atom": 71, "magnetic_order": "none"}, "notes_on_the_results": {"notes": ["By Löwdin's projections, Sn's valence shell holds 1.87 s and 1.59 p electrons, of which the p orbital along the axis of Vzz holds 0.54 electrons, and the two across it 0.52 each on average. These counts move charge from anions to cations, so they compare only between sites with like neighbours, and to about 0.03 electron. In our tests an imbalance of under 0.2 electron followed the gradient poorly. In a few test crystals an s electron was worth about +3.6 mm/s of shift, and a p electron −0.4.", "The remaining notes are on the crystal's structure and ground state.", "In r²SCAN+rVV10, a gap as narrow as this crystal's is often half the real one, or less."]}, "run_times": {"this_property": ["r²SCAN+rVV10 single point with electric field gradients (15 atoms, 100 k-points): 30 s on 4 vCPUs (Intel Xeon).", "r²SCAN+rVV10 single point (15 atoms, 100 k-points): 39 s on 4 vCPUs (Intel Xeon).", "Together these used 4.6 vCPU-minutes."]}}